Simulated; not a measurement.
{"formula": "Rh2AuAl3", "space_group": "P4/mmm", "property": "relaxed structure and formation energy", "method": {"name": "r²SCAN", "program": "dft", "known_error": "On alloys and other crystals with few anions or none in our tests, it missed measured formation enthalpies by 0.05 eV per atom and volumes by 1.5% on average. Its competing phases and elements may have used any of our builds. Put on one zero, their energies agreed within 0.13 meV per atom in nine of ten, but about one magnetic run in fifty ended in another state."}, "notes": ["A learned potential took the relaxation's first steps, and DFT finished it. No distortion of lower symmetry was looked for, except any that an order of spins or orbitals brings, so the crystal may be unstable against one.", "The values with spin–orbit coupling rest on a further run, with no atom moved. All the others leave it out.", "The hull is built from a list of measured and predicted phases of these elements, in the same method. Most of those were relaxed by a learned potential and then loosely by DFT, which in a few left the potential's cell as it was.", "In our tests the cohesive energies of 22 transition metals missed by 0.4 eV per atom on average, and a compound carries its elements' errors in proportion.", "The states at the Fermi level are averaged over about 0.1 eV.", "A label such as Al1 counts that element's sites, in the structure's order.", "The formation energy is relative to fcc Rh, fcc Au and fcc Al.", "Our list of phases has no other structure of this formula, so none was compared."], "values": {"formation_energy_eV_per_atom": -0.859, "energy_above_hull_meV_per_atom": 55, "cohesive_energy_eV_per_atom": 5.04, "band_gap_eV": 0.0, "states_at_fermi_level_per_eV_per_atom": 0.26, "unenhanced_sommerfeld_coefficient_mJ_per_K2_per_mol_of_atoms": 0.62, "density_g_per_cm3": 9.46, "volume_Å3_per_atom": 14.16, "magnetic_order": "none", "formation_energy_with_spin_orbit_eV_per_atom": -0.863, "band_gap_with_spin_orbit_eV": 0.0, "states_at_fermi_level_with_spin_orbit_per_eV_per_atom": 0.26, "dimensions_of_bonding": 3, "is_polar": false, "nearest_neighbours_Å": {"Rh–Al": 2.57, "Au–Al": 2.76}, "neighbours": {"Rh": "8 Al (4 at 2.57 and 4 at 2.60 Å) and 5 Rh (4 at 2.98 and 1 at 3.05 Å)", "Au": "8 Al at 2.76 Å and 4 Au at 2.98 Å", "Al1": "8 Rh at 2.60 Å and 6 Al (4 at 2.98 and 2 at 3.00 Å)", "Al2": "4 Rh at 2.57 Å, 4 Au at 2.76 Å and 5 Al (4 at 2.98 and 1 at 3.00 Å)"}, "shortest_distances_of_other_pairs_Å": {"Rh–Au": 3.26}, "lowest_mixture_of_other_formulas": [{"formula": "RhAl", "space_group": "Pm-3m", "share_of_atoms": 0.667, "formation_energy_eV_per_atom": -1.167, "structure_is_from": "the Materials Project"}, {"formula": "Au7Al4", "space_group": "P2_1/m", "share_of_atoms": 0.183, "formation_energy_eV_per_atom": -0.349, "structure_is_from": "our own calculations"}, {"formula": "AuAl2", "space_group": "Fm-3m", "share_of_atoms": 0.15, "formation_energy_eV_per_atom": -0.483, "structure_is_from": "the Materials Project"}], "energy_above_that_mixture_meV_per_atom": 55}, "structure": {"cell": {"a": 2.979, "c": 9.57}, "sites": [["Rh", "2g", 0, 0, 0.3407], ["Au", "1a", 0, 0, 0], ["Al", "1d", 0.5, 0.5, 0.5], ["Al", "2h", 0.5, 0.5, 0.187]], "relaxed_in": "r²SCAN", "before_relaxation": {"source": "a calculated one from the Alexandria database", "space_group": "P4/mmm", "cell": {"a": 3.009, "c": 9.624}, "sites": [["Rh", "2g", 0, 0, 0.3405], ["Au", "1a", 0, 0, 0], ["Al", "1d", 0.5, 0.5, 0.5], ["Al", "2h", 0.5, 0.5, 0.1862]]}}, "notes_on_the_results": {"notes": ["No lower state came from starting with parallel spins.", "Its electrons could fill whole bands, but these overlap the next by at least 1.89 eV."]}, "run_times": {"relaxation_and_ground_state": ["The learned potential PET-MAD, first guess at the structure, which DFT may not use (6 atoms): 10 s on 4 vCPUs (AMD EPYC).", "r²SCAN single point, 5 runs (6 atoms): from 5 s (1,014 k-points) to 10 s (392 k-points, spin-polarised, light settings) on 4 vCPUs, summing to 35 s.", "r²SCAN relaxation (6 atoms, 486 k-points, 6 steps): 7 s on 4 vCPUs (AMD EPYC).", "r²SCAN relaxation (6 atoms, 1,014 k-points, 5 steps): 10 s on 16 vCPUs (Intel Xeon).", "r²SCAN single point with band energies (6 atoms, 512 k-points, bands at 247 k-points): 18 s on 4 vCPUs (Intel Xeon).", "r²SCAN single point with density of states (6 atoms, 200 k-points, 1,600-point k-mesh for the density of states): 15 s on 4 vCPUs (Intel Xeon).", "r²SCAN+SOC single point with density of states (6 atoms, 200 k-points, 1,600-point k-mesh for the density of states): 11 s on 16 vCPUs (AMD EPYC).", "Together these used 11 vCPU-minutes."]}}